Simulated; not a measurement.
{"formula": "C8H26Br6O4S4Te", "space_group": "P-1", "property": "Bader charges", "method": {"name": "r²SCAN+rVV10, with Bader's analysis of the density", "program": "our DFT code", "known_error": "In our tests on over 100 crystals, our DFT code's and VASP's mean charges of an element differed by 0.01 e in the median, and by about 0.3 e at most, in perchlorates, where our DFT code's match a calculation with all the electrons."}, "notes": ["Sites are numbered by element in the order of the structure's list, and are given only where an element's atoms differ by 0.05 e or more.", "A Bader charge is not an oxidation state: in a salt it's usually smaller, and in an alloy it also counts how the atoms share the space.", "Our own script averages the atoms' charges, and gives any maximum of the density on a bond between two like atoms of a non-metal or metalloid to those atoms.", "The values leave out spin–orbit coupling.", "The remaining notes are on the crystal's structure and ground state.", "In a crystal of molecules, the gap in r²SCAN+rVV10 was typically 35 to 45% narrower than by G₀W₀ in our tests.", "With spin–orbit coupling a gap in r²SCAN+rVV10 is usually too narrow, so it needn't be nearer the real one than the gap without."], "structure": {"cell": {"a": 7.98, "b": 9.159, "c": 10.441, "alpha": 66, "beta": 70.81, "gamma": 66.08}, "sites": [["C", "2i", 0.0233, 0.7016, 0.5413], ["C", "2i", 0.246, 0.4827, 0.9185], ["C", "2i", 0.2781, 0.0188, 0.4731], ["C", "2i", 0.4843, 0.2764, 0.762], ["H", "2i", 0.0471, 0.7697, 0.4271], ["H", "2i", 0.0743, 0.5661, 0.5601], ["H", "2i", 0.088, 0.7323, 0.6002], ["H", "2i", 0.1426, 0.4886, 0.8679], ["H", "2i", 0.1925, 0.9752, 0.4431], ["H", "2i", 0.2121, 0.5981, 0.9417], ["H", "2i", 0.2482, -0.0061, 0.5885], ["H", "2i", 0.2615, 0.3743, 1.0156], ["H", "2i", 0.3633, 0.3056, 0.7186], ["H", "2i", 0.4254, 0.9611, 0.4334], ["H", "2i", 0.3853, 0.7501, 0.3144], ["H", "2i", 0.4903, 0.1701, 0.8606], ["H", "2i", 0.4585, 0.3525, 0.39], ["O", "2i", 0.3044, 0.2997, 0.4651], ["O", "2i", 0.4228, 0.6027, 0.66], ["Te", "1a", 0, 0, 0], ["S", "2i", 0.2225, 0.2418, 0.3871], ["S", "2i", 0.4671, 0.4536, 0.8022], ["Br", "2i", 0.0252, 0.6937, 0.1992], ["Br", "2i", 0.1068, 0.0939, 0.1685], ["Br", "2i", 0.3663, 0.8751, 0.8776]], "relaxed_in": "r²SCAN+rVV10", "starting_structure": "a measured one from the Crystallography Open Database"}, "values": {"mean_charges_e": {"C": -0.21, "H": 0.14, "O": -1.3, "Te": 1.45, "S": 1.18, "Br": -0.51}, "charges_of_unlike_sites_e": {"H1": 0.09, "H2": 0.1, "H3": 0.09, "H4": 0.1, "H5": 0.07, "H6": 0.12, "H7": 0.1, "H8": 0.11, "H9": 0.11, "H10": 0.09, "H11": 0.08, "H12": 0.12, "H13": 0.66, "S1": 1.23, "S2": 1.14}, "mean_basin_volumes_Å3": {"C": 11.1, "H": 5.7, "O": 17.9, "Te": 19.5, "S": 16.8, "Br": 37.6}}, "ground_state": {"method": "r²SCAN+rVV10", "program": "our DFT code", "energy_above_hull_meV_per_atom": 95, "magnetic_order": "none"}, "run_times": {"this_property": ["Our DFT code, r²SCAN+rVV10 single point with Bader charges (49 atoms, 80 k-points): 38 s on 16 vCPUs (AMD EPYC)."]}}